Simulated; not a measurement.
{"formula": "La2Cu2O5", "space_group": "P4_2/m", "property": "lattice thermal conductivity", "of": {"temperature_K": 300}, "method": {"name": "the phonons' Boltzmann equation with three-phonon, four-phonon and isotope scattering but none by spins, and wave-like tunnelling between branches, on forces from r²SCAN", "program": "The DFT code, phono3py 4.13 and FourPhonon 1.3, with our own scripts for the force constants", "known_error": "In our test of r²SCAN near 300 K on 44 crystals that are bonded in three dimensions, it lay typically 13% above single crystals' measured values and 50% above polycrystals', and one in ten was off by a factor of 2. None of those was a metal or a magnet, or held hydrogen."}, "notes": ["The crystal is taken as perfectly ordered, and any mixing of its elements on one kind of site, as in a solid solution, would usually lower the conductivity, and greatly if their masses differ widely.", "The conductivity is a mean over directions, for the perfect lattice as it is at 0 K, whether or not that survives to this temperature.", "The force constants were fitted to the forces in 40 randomly displaced supercells, with Born charges found by perturbation theory with PBEsol+U, on the crystal as relaxed in that, with a U of 7 eV on Cu.", "The strongest bonds set the cubic forces' share, which says little of a loosely held atom.", "The carriers' medians are weighted by the heat that each mode carries, and that of the free path needn't be the product of the other two. These medians follow whichever modes still carry the heat, so more scattering can raise them.", "Branches are counted from the lowest at each wavevector.", "The phonons' mesh has 441 wavevectors, and a listed mode's share of the heat is that of all its equivalent wavevectors together. The modes nearest Γ also stand for the longer waves that the mesh misses, so their shares, and those of the lowest frequencies, depend on the mesh.", "Tunnelling between branches is in the conductivity, and is left out of the shares of the heat and of the medians.", "The heat capacity and the diffusivity too are the vibrations' alone.", "Wavevectors q are in the reciprocal axes of the conventional cell.", "The remaining notes are on the crystal's structure and ground state.", "r²SCAN can choose the wrong magnetic order, or give one to a crystal that really has none."], "caution": "The crystal's structure or ground state is in some doubt; see the notes after the results.", "structure": {"cell": {"a": 6.639, "c": 5.548}, "sites": [["La", "4j", 0.1085, 0.268, 0], ["Cu", "4j", 0.4133, 0.6815, 0], ["O", "2e", 0, 0, 0.25], ["O", "8k", 0.2154, 0.5935, 0.2423]], "relaxed_in": "r²SCAN", "starting_structure": "a calculated one from the Alexandria database"}, "values": {"conductivity_W_per_m_K": 6.7, "conductivity_by_axis_W_per_m_K": {"a": 6.5, "b": 6.5, "c": 7.1}, "isotopically_pure_conductivity_W_per_m_K": 6.7, "conductivity_in_100_nm_grains_W_per_m_K": 4.2, "conductivity_by_axis_within_one_100_nm_grain_W_per_m_K": {"a": 3.9, "b": 3.9, "c": 4.8}, "frequency_below_which_heat_is_carried_in_100_nm_grains_cm-1": {"50%": 71, "90%": 304}, "percent_of_heat_by_the_lowest_three_branches_in_100_nm_grains": 61, "lattice_thermal_diffusivity_mm2_per_s": 2.6, "isochoric_heat_capacity_MJ_per_m3_K": 2.56, "heat_carriers": {"median_free_path_nm": 59, "median_speed_km_per_s": 3.3, "median_lifetime_ps": 16, "percent_of_heat_capacity_that_carries_half_the_heat": 0.6}, "frequency_below_which_heat_is_carried_cm-1": {"50%": 53, "90%": 198}, "percent_of_heat_by_frequency_cm-1": {"0 to 50": 45, "50 to 100": 35, "100 to 150": 7, "150 to 200": 3, "200 to 250": 2, "250 to 300": 1, "300 to 350": 2, "over 350": 4}, "percent_of_heat_by_branch": {"1": 20, "2": 32, "3": 24, "4": 2, "5": 3, "6": 1, "7 to 54": 18}, "modes_that_carry_the_most_heat": [{"branch": 2, "at": "q = (1/7, 0, 1/9)", "equivalent_wavevectors": 8, "frequency_cm-1": 36, "speed_km_per_s": 3.6, "lifetime_ps": 58, "percent_of_heat": 5.7}, {"branch": 3, "at": "q = (1/7, 0, 0)", "equivalent_wavevectors": 4, "frequency_cm-1": 41, "speed_km_per_s": 5.8, "lifetime_ps": 37, "percent_of_heat": 5.7}, {"branch": 2, "at": "q = (1/7, 0, 0)", "equivalent_wavevectors": 4, "frequency_cm-1": 21, "speed_km_per_s": 4.0, "lifetime_ps": 73, "percent_of_heat": 5.6}, {"branch": 3, "at": "q = (0, 0, 1/9)", "equivalent_wavevectors": 2, "frequency_cm-1": 45, "speed_km_per_s": 6.5, "lifetime_ps": 47, "percent_of_heat": 4.2}, {"branch": 1, "at": "q = (1/7, 0, 1/9)", "equivalent_wavevectors": 8, "frequency_cm-1": 26, "speed_km_per_s": 3.4, "lifetime_ps": 39, "percent_of_heat": 3.5}, {"branch": 3, "at": "q = (1/7, 0, 1/9)", "equivalent_wavevectors": 8, "frequency_cm-1": 53, "speed_km_per_s": 5.2, "lifetime_ps": 16, "percent_of_heat": 3.4}, {"branch": 2, "at": "q = (1/7, 1/7, 1/9)", "equivalent_wavevectors": 8, "frequency_cm-1": 43, "speed_km_per_s": 3.5, "lifetime_ps": 36, "percent_of_heat": 3.1}, {"branch": 3, "at": "q = (1/7, 1/7, 0)", "equivalent_wavevectors": 4, "frequency_cm-1": 58, "speed_km_per_s": 5.6, "lifetime_ps": 21, "percent_of_heat": 2.6}], "heat_capacity_weighted_anharmonic_linewidth_percent_of_frequency": 1.9, "cubic_forces_at_classical_thermal_displacements_percent_of_harmonic": 17, "four_phonon_percent_of_heat_carrying_phonons_scattering": 3, "tunnelling_percent_of_conductivity": 6}, "ground_state": {"method": "r²SCAN", "program": "dft", "energy_above_hull_meV_per_atom": 25, "magnetic_order": "antiferromagnetic"}, "notes_on_the_results": {"notes": ["The forces are those of the antiferromagnetic state that was calculated, at 0 K. Its spins then have less symmetry than the crystal, so the fit averages the force constants over their domains, and misses the harmonic forces by 1.6%. Heat that the spins carry is left out, and so is their scattering of phonons. That scattering would lower the lattice's part, above all where the spins are disordered. In our test at 300 K, MnF₂, MnO and MnTe, and NiO and Fe₂O₃ with a U, came out at 0.7 to 1.4 times their measured conductivities, but Cr₂O₃ at 3.4 times.", "The conductivity would be 3% higher without four-phonon scattering, and unchanged in the relaxation-time approximation.", "Our own correction for the longest sound waves, which phono3py's mesh samples poorly, gives 15% of the conductivity.", "The grains' walls are taken to scatter every phonon. The conductivity in grains includes 0.42 W/(m K) of tunnelling, which was calculated again with the walls' scattering added to the modes' widths. The values by axis within one grain include tunnelling.", "Tunnelling isn't calculated again for the mean values without four-phonon scattering and with one isotope of each element, but is held at 0.41 W/(m K).", "By the fitted force constants, the lowest optical mode at Γ is 98 cm⁻¹, moving the atoms mostly along c, with 74% of its kinetic energy on La, 16% on Cu and 10% on O; and the lowest mode of the waves that double the cell, at X, is 54 cm⁻¹, moving the atoms mostly along c, with 80% of its kinetic energy on La and 11% on O. A mode can be low because its atoms are heavy, so these shares needn't show which atom is held most loosely.", "A separate calculation of its harmonic spectrum, by frozen waves, found no imaginary mode at its own wavevectors.", "The remaining notes are on the crystal's structure and ground state.", "Another structure of this formula, a measured one (COD 2005541) in space group Pbam, lies 10 meV per atom below the crystal.", "Without a U, the gap in r²SCAN of a compound with moments on an open d shell can be several times too narrow."]}, "run_times": {"this_property": ["Drawing of randomly displaced supercells: 3 s on 4 vCPUs (AMD EPYC).", "r²SCAN single point, 44 runs (spin-polarised): from 38 s (108 atoms, 4 k-points) to 5.8 min (180 atoms, 9 k-points) on 16 vCPUs (AMD EPYC), summing to 76 min.", "PBEsol+U single point, 2 runs (36 atoms, 3×3×3 k-mesh, spin-polarised): 20 to 22 s each on 4 vCPUs (AMD EPYC).", "PBEsol+U single point (36 atoms, 96 k-points, spin-polarised): 27 s on 16 vCPUs (AMD EPYC).", "PBEsol+U search for the lowest filling of the orbitals (36 atoms, 2×2×2 k-mesh, spin-polarised, light settings): 20 s on 4 vCPUs (AMD EPYC).", "PBEsol+U relaxation (36 atoms, 3×3×3 k-mesh, spin-polarised, 6 steps): 25 s on 16 vCPUs (AMD EPYC).", "PBEsol+U single point with band energies, 2 runs (36 atoms, 96 k-points, spin-polarised): 32 s (bands at 13 k-points) and 63 s (bands at 45 k-points) on 16 vCPUs (AMD EPYC).", "PBEsol+U DFPT permittivity and Born charges with their ground state (36 atoms, 4×4×4 k-mesh, further k-points of its own for the field's response, spin-polarised): 2.5 min on 16 vCPUs (AMD EPYC).", "phono3py and FourPhonon, phonon Boltzmann transport with three-phonon scattering and randomly sampled four-phonon processes, after a fit of force constants to given forces (18 atoms, 441 three-phonon q-points): 4.5 min on 16 vCPUs (AMD EPYC).", "Together these used 23 vCPU-hours."]}}